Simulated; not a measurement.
{"formula": "YAl4", "space_group": "Imma", "property": "plasma frequency and Fermi velocity", "method": {"name": "r²SCAN", "program": "The DFT code and BoltzTraP2 26.3.1", "known_error": "In our tests on 28 metals, its plasma frequencies missed the measured ones by 13% in the median and were mostly too high, most of all in the magnets Fe and FeSn, at 1.7 and 2.6 times the measured."}, "notes": ["BoltzTraP2 interpolated the bands from 3480 irreducible k-points. The sums over the Fermi surface are at 300 K, without spin–orbit coupling. The plasma frequency is Drude's, unscreened. All electrons are taken to have one mean free path λ, which isn't calculated. Correlations that make electrons heavier are left out."], "values": {"plasma_frequency_eV": 4.06, "rms_fermi_velocity_1e5_m_per_s": 6.71, "resistivity_times_mean_free_path_1e-16_ohm_m2": 21.8, "lowest_plasma_frequency_eV": 3.24, "highest_plasma_frequency_eV": 5.18, "resistivity_times_mean_free_path_along_best_axis_1e-16_ohm_m2": 14.6, "resistivity_times_mean_free_path_along_worst_axis_1e-16_ohm_m2": 30.6}, "structure": {"cell": {"a": 4.415, "b": 6.25, "c": 13.659}, "sites": [["Y", "4e", 0, 0.25, 0.3875], ["Al", "4a", 0, 0, 0], ["Al", "4e", 0, 0.25, 0.6135], ["Al", "8h", 0, 0.0368, 0.8018]], "relaxed_in": "r²SCAN", "starting_structure": "a calculated one from the Alexandria database"}, "ground_state": {"method": "r²SCAN", "program": "dft", "energy_above_hull_meV_per_atom": 17, "magnetic_order": "none"}, "notes_on_the_results": {"notes": ["The plasma frequency is 5.18 eV along a, 3.47 along c and 3.24 along b, with a root mean square of 4.06. On their own k-mesh, these sums have 0.26 states per eV and atom at the Fermi level.", "The resistivity times λ is 14.6 × 10⁻¹⁶ Ω m² along a, 27.5 along c and 30.6 along b, with a harmonic mean of 21.8."]}, "run_times": {"this_property": ["r²SCAN single point with band energies, 10 runs (10 atoms, 240 k-points): from 5 s (bands at 77 k-points) to 20 s (bands at 1,740 k-points) on 16 vCPUs (AMD EPYC), summing to 1.8 min.", "BoltzTraP2, band interpolation and Boltzmann transport, 4 runs (10 atoms, 5 bands): from 5 s (77 irreducible k-points) to 11 s (1,268 irreducible k-points) on 4 vCPUs (AMD EPYC), summing to 29 s.", "BoltzTraP2, band interpolation and Boltzmann transport (10 atoms, 5 bands, 3,480 irreducible k-points): 47 s on 32 vCPUs (AMD EPYC).", "Together these used 55 vCPU-minutes."]}}